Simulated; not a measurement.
{"material": "amorphous As₄₅Te₂₉Se₂₆", "family": "selector and phase-change alloys", "design": {"base": "As", "second": "Te", "second_percent": 29, "third": "Se", "third_percent": 26, "fourth": null, "fourth_percent": 0}, "nominal_atomic_percent": {"As": 45.0, "Se": 26.0, "Te": 29.0}, "method": "One cell of this glass, which learned potentials quenched from the melt and DFT then relaxed. One cell's values scatter about the glass's. The melts were cooled under a load, which was chosen to bring six trial glasses near their measured densities. So fast a quench leaves more disorder than a real glass has, and the composition may really crystallise or unmix. VASP then calculated the cells in r²SCAN+rVV10 at one k-point, without spin. A cell counts as relaxed if no force is over 0.15 eV/Å. A learned potential proposes how the ions follow a strain or a field, and directions in which it slides are pinned. That can leave one cell's modulus a fifth too high. The moduli are Voigt's averages, an upper bound. Neighbours are counted within 0.4 Å of the sum of their covalent radii but not across four-membered rings, and their means are over the atoms. The mean bond length averages each kind of bond's median. The formation energy is from the elements' crystals and molecules, whose runs had their own cutoff and k-meshes, with no correction. The electrons' responses are plain r²SCAN's. The spectrum is of independent electrons on a finer mesh, with the empty bands raised by HSE06's shift. Tauc's line is fitted where α is 100,000 to 400,000 per cm. The index is at 1550 nm, from that spectrum alone. The index leaves out the defects' absorption, below the Tauc gap or under 0.25 eV in r²SCAN. A nearly gapless cell's index can be a fifth from the others'.", "check_against_measurements": {"summary": "Against measurements on chalcogenide films and glasses, this method's mean error, and its root-mean-square error in a change, were: density 3% low and 4% (32 cases, and 1 with no value); Young's modulus 14% low and 20% (32 cases); index 7% high and 11% (18 cases); dielectric constant κ 4% high and 24% (8 cases, and 2 with no value); Tauc gap 22% low and 29% (27 cases). Over amorphous materials of all sorts, they were 1% high and 2% for 50 bond lengths, and 1% high and 13% for 53 coordination numbers. Between like materials the Tauc gap did no better than predicting no change. There were too few cases to judge dielectric constant κ. No formation energy or thermal conductivity was compared.", "properties": {"density": {"bar": "met", "least_change_taken_as_resolved": "10%"}, "Young's modulus": {"bar": "missed, with an error in a change of 20%, against a bar of 13% and 44% for predicting no change", "least_change_taken_as_resolved": "22%"}, "refractive index": {"bar": "missed, with an error in a change of 11%, against a bar of 3.5% and 22% for predicting no change", "least_change_taken_as_resolved": "13%"}, "mean bond length": {"bar": "missed, with an error in a change of 2.7% among films, against a bar of 2% and 22% for predicting no change", "least_change_taken_as_resolved": "4%"}, "mean coordination number": {"bar": "missed, with an error in a change of 13% (15% among films), against a bar of 10% and 69% for predicting no change", "least_change_taken_as_resolved": "17%"}}, "failed": {"Tauc gap, between like materials": "an error in a change of 29%, against a bar of 9% and 24% for predicting no change"}}, "atoms_in_the_cell": {"As": 46, "Se": 26, "Te": 29}, "density_g_per_cm3": 5.034, "youngs_modulus_gpa": 19.399, "mean_coordination": 2.495, "mean_bond_length_angstrom": 2.541, "formation_energy_ev_per_atom": 0.051, "bulk_modulus_gpa": 16.536, "shear_modulus_gpa": 7.436, "failures": [], "structure_from_the_learned_potential": {"cubic_cell_side_angstrom": 14.394, "positions_angstrom": {"As": [[11.473, 13.482, 4.576], [2.053, 11.312, 8.355], [4.907, 9.664, 1.857], [2.298, 9.841, 4.315], [2.167, 12.083, 12.341], [6.673, 14.373, 8.793], [9.548, 1.136, 10.622], [11.081, 4.96, 0.45], [4.129, 12.125, 13.98], [7.018, 4.313, 10.692], [13.832, 5.719, 7.639], [3.032, 10.595, 10.547], [8.709, 10.06, 12.118], [12.294, 5.736, 2.469], [2.31, 13.282, 3.683], [13.553, 2.792, 9.04], [14.0, 0.758, 12.511], [0.216, 2.112, 6.948], [14.171, 14.072, 7.367], [1.52, 2.274, 2.667], [4.443, 6.643, 14.256], [10.929, 9.988, 5.143], [7.723, 8.713, 7.678], [1.232, 7.989, 13.295], [6.093, 3.244, 7.442], [6.127, 11.435, 10.779], [8.704, 5.033, 1.252], [5.244, 9.931, 13.775], [9.036, 13.463, 3.655], [7.421, 2.074, 5.69], [5.681, 1.746, 3.952], [8.993, 4.557, 12.199], [7.305, 6.887, 4.31], [5.538, 13.337, 12.335], [12.4, 9.41, 12.03], [8.443, 7.416, 0.647], [0.948, 7.483, 6.76], [7.187, 2.318, 2.025], [11.804, 11.427, 3.257], [3.985, 3.264, 12.401], [10.862, 7.378, 14.228], [12.898, 0.381, 9.404], [0.873, 2.42, 13.79], [11.779, 1.534, 13.419], [13.805, 2.658, 1.395], [10.633, 6.455, 9.136]], "Se": [[4.915, 7.236, 2.117], [7.433, 10.964, 14.011], [12.957, 6.686, 9.732], [7.611, 14.239, 6.56], [9.897, 12.039, 1.903], [12.702, 2.376, 5.404], [0.84, 11.671, 4.731], [10.661, 0.519, 8.525], [14.007, 9.696, 13.804], [0.587, 0.516, 4.028], [11.93, 6.091, 6.229], [8.375, 6.737, 6.457], [3.361, 14.019, 11.482], [10.535, 14.166, 12.386], [4.82, 1.458, 8.431], [3.683, 5.435, 11.436], [8.503, 11.975, 10.645], [8.108, 3.294, 8.78], [10.757, 10.643, 13.301], [6.719, 0.443, 0.638], [9.72, 6.717, 11.402], [11.594, 7.996, 2.089], [6.315, 2.459, 12.032], [5.504, 12.26, 8.621], [9.012, 5.284, 3.648], [1.627, 13.671, 8.874]], "Te": [[10.123, 9.03, 8.799], [14.009, 10.349, 8.3], [3.023, 4.83, 8.861], [14.05, 8.414, 4.676], [2.818, 3.538, 5.833], [9.599, 1.62, 2.863], [14.024, 5.882, 12.99], [8.033, 9.2, 3.054], [1.287, 5.728, 4.796], [6.131, 13.028, 2.409], [11.034, 3.717, 6.742], [4.249, 7.47, 7.817], [14.068, 13.057, 14.098], [5.009, 4.315, 4.229], [1.562, 2.427, 9.973], [2.674, 0.944, 0.676], [11.166, 12.095, 6.76], [6.299, 7.65, 9.629], [2.295, 10.06, 1.676], [12.937, 11.536, 10.528], [0.307, 5.688, 1.309], [4.829, 11.204, 4.923], [1.844, 8.279, 10.748], [6.822, 6.838, 13.043], [4.188, 4.107, 0.512], [10.982, 3.338, 10.939], [12.45, 0.241, 1.369], [3.85, 13.583, 5.806], [8.469, 10.812, 5.267]]}}, "structure_relaxed_by_dft": {"cubic_cell_side_angstrom": 14.478, "positions_angstrom": {"As": [[11.016, 13.474, 5.082], [2.138, 11.444, 8.384], [4.999, 9.957, 1.729], [1.129, 9.654, 3.358], [2.443, 12.498, 12.259], [6.608, 0.099, 8.586], [9.482, 0.625, 10.756], [11.591, 4.827, 0.649], [4.45, 12.407, 13.764], [7.052, 4.292, 10.85], [13.998, 5.661, 7.842], [3.101, 10.704, 10.625], [8.781, 10.017, 11.996], [12.692, 5.819, 2.646], [2.357, 13.036, 3.088], [13.56, 2.898, 8.991], [13.769, 0.575, 13.072], [0.224, 2.059, 6.987], [14.192, 14.137, 7.536], [2.105, 2.291, 2.787], [4.57, 6.885, 14.241], [10.053, 10.039, 5.152], [8.016, 8.822, 7.787], [1.299, 8.358, 13.473], [6.328, 3.415, 7.563], [6.28, 11.515, 10.48], [9.141, 4.959, 1.273], [5.46, 10.142, 13.729], [8.722, 13.639, 3.388], [7.706, 2.367, 5.739], [5.739, 2.082, 4.257], [8.926, 4.462, 12.493], [7.458, 7.062, 4.229], [5.924, 13.469, 12.015], [12.676, 9.551, 11.978], [8.975, 7.301, 0.592], [0.799, 7.643, 6.9], [6.977, 2.66, 2.161], [11.417, 11.546, 3.641], [3.774, 3.564, 12.412], [11.458, 7.187, 14.245], [13.038, 0.483, 9.599], [0.479, 2.424, 14.193], [11.454, 1.185, 13.71], [14.153, 2.626, 2.069], [10.747, 6.185, 9.286]], "Se": [[4.732, 7.551, 2.032], [7.648, 11.168, 13.841], [13.04, 6.511, 9.925], [7.909, 0.103, 6.515], [10.002, 12.296, 1.865], [12.837, 2.266, 5.35], [0.409, 11.852, 3.904], [10.785, 0.356, 8.72], [14.025, 9.951, 13.95], [1.967, 0.58, 4.466], [12.042, 5.894, 6.438], [8.709, 7.005, 6.299], [3.771, 14.26, 11.225], [10.512, 13.77, 12.507], [4.814, 1.574, 8.037], [3.822, 5.738, 11.41], [8.725, 11.86, 10.335], [8.222, 3.091, 9.111], [10.773, 10.297, 13.344], [6.236, 0.854, 0.74], [10.015, 6.438, 11.638], [11.974, 8.028, 2.01], [6.001, 2.508, 12.046], [5.613, 12.379, 8.337], [9.001, 5.26, 3.702], [1.783, 13.831, 8.741]], "Te": [[10.382, 8.79, 8.986], [14.087, 10.656, 8.387], [3.102, 5.02, 8.935], [13.569, 8.655, 5.209], [2.755, 3.877, 5.904], [9.372, 1.632, 2.555], [14.466, 6.015, 13.338], [8.282, 9.143, 2.673], [1.298, 6.008, 4.901], [6.221, 13.445, 2.445], [11.131, 3.495, 6.728], [4.437, 7.572, 8.002], [13.765, 13.231, 0.454], [5.184, 4.626, 4.662], [1.457, 2.642, 10.096], [2.614, 1.07, 0.464], [10.875, 11.806, 6.996], [6.666, 7.559, 9.608], [2.563, 10.656, 1.043], [13.014, 11.824, 10.651], [0.639, 5.808, 1.523], [3.357, 9.451, 4.853], [1.383, 8.696, 10.857], [7.097, 6.973, 13.235], [4.072, 4.417, 0.418], [10.943, 2.772, 11.587], [12.907, 0.354, 2.526], [3.884, 12.143, 5.097], [7.611, 10.95, 4.853]]}}, "run_times": ["melt and quench on a learned NEP in LAMMPS, and an anneal on PET-MAD-S 1.6, 6 runs (97 to 101 atoms): 1,002 to 1,651 s each on 4 vCPUs (AMD EPYC).", "r²SCAN+rVV10 relaxation in VASP, 6 runs (97 to 101 atoms): 875 to 2,797 s each on 16 vCPUs (AMD EPYC, Intel Xeon).", "r²SCAN response to a field in VASP, 3 runs (97 to 99 atoms): 1,978 to 4,790 s each on 16 vCPUs (AMD EPYC).", "r²SCAN+rVV10 force constants in VASP, 2 runs (97 to 99 atoms): 503 to 581 s each on 16 vCPUs (AMD EPYC, Intel Xeon).", "r²SCAN+rVV10 elastic constants in VASP, 6 runs (97 to 101 atoms): 782 to 1,315 s each on 16 vCPUs (AMD EPYC, Intel Xeon).", "HSE06 levels in VASP, 4 runs (97 to 101 atoms): 205 to 282 s each on 16 vCPUs (AMD EPYC, Intel Xeon).", "r²SCAN optical spectrum in VASP, 4 runs (97 to 101 atoms): 340 to 1,452 s each on 16 vCPUs (AMD EPYC, Intel Xeon).", "r²SCAN response to a field in VASP, with no result: 67 s on 16 vCPUs (Intel Xeon)."]}